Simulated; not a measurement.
{"fragment": "Hf(HN(CH3)2)(N(CH3)2)2N", "formula": "HfC6H19N4", "face": "HfN(100)", "about": "Part of a network of reactions for the thermal atomic layer deposition of HfN on itself. The slab was cut from the crystal at rev-vdW-DF2's lattice (a = 4.529 Å), and is 6.9 Å thick, with its lowest 50% of atoms held and Hf and N outermost. In rev-vdW-DF2 it had the lowest surface energy of 6 endings with the film's own formula, of 6 low-index faces that aren't polar, each in its smallest cell. In rev-vdW-DF2's tests of this slab with Cl, CO and an adatom, a finer k-mesh than the energies' moved an energy of adsorption by up to 0.02 eV (1.1%), a wider cell (where the site was the same) by 0.01 eV (0.6%), and more held layers by 0.07 eV (3.0%), where the percentages are of those energies' mean size. Its low work function can bring the program's warning of density in the vacuum, but 7.5 Å more vacuum moved the energies of NH₃, NH₂ and Br by at most 0.001 eV (0.1% of their binding). Vibrations are taken on a rigid slab, so by the reduced mass the stretch of a bond to one of its N, other than H's, can be a quarter or more too low.", "method": "Plane-wave PAW DFT. rev-vdW-DF2 made the structures and vibrations, from starts that learned potentials proposed, and r²SCAN+rVV10, optB88-vdW and RPBE are single points on those structures. optB88-vdW is close kin to rev-vdW-DF2, so their agreement shows little, and RPBE has no dispersion, so it binds large fragments too weakly. A star marks what is adsorbed. Each fragment is alone in its cell on a clean face, where a film that grows is crowded and rough. Energies are electronic, with no zero-point energy unless they say so. The slab is Hf60N60, with its lowest 60 atoms held, in a cell of 1.54 nm² by 27.5 Å, with a dipole correction. Its k-mesh is 2×2 shifted for structures and 3×3 shifted for energies, which are extrapolated from a Gaussian smearing of 0.2 eV. Each energy had a search for lower electronic states. rev-vdW-DF2's also tested for a magnet, and the other methods have spin only where it found one. Free molecules and solids were relaxed in rev-vdW-DF2 too, in cells and meshes of their own, and each method has one cutoff for them and the slab. Atoms count as bonded within 1.22 times the sum of their covalent radii plus 0.1 Å, and hollows of different stacking aren't told apart. Wavenumbers are with the slab held still, so by the reduced mass the stretch of a bond to one of its atoms is too low, by up to about half where that atom is much the lighter.", "search": "The learned potential PET-MAD relaxed 112 starts, which were made by docking it at random sites. It then tried 96 changes to the lowest. Another learned potential relaxed 144 more starts. DFT relaxed 3 of the proposed structures.", "known_errors": ["Against 9 binding energies of H, O and small molecules on Ru, Rh and Ir, derived from measurements, the mean absolute error was 0.33 eV (29% of the mean size) in rev-vdW-DF2, 0.49 (43%) in r²SCAN+rVV10, 0.33 (29%) in optB88-vdW and 0.29 (25%) in RPBE. In rev-vdW-DF2, all of them were too strong. RPBE's error is mostly that of NH₃ and two alkanes, which it binds too weakly or not at all. In rev-vdW-DF2, 7 differences between them of over 0.2 eV (0.61 on average) were 25% off, and 100% had the right sign. So rev-vdW-DF2 missed our pass mark (0.2 eV and 25%, with differences under 50% off and 85% right in sign). Trends between faces are barely tested. No measured case had a halogen, a precursor or a large ligand, or was on Mo or a compound.", "In all 26 whole reactions that were checked against tabulated enthalpies (of metal halides, carbonyls and RuO₄), all four methods put the way from the gaseous precursor to the film too far uphill, by a mean 1.6 to 1.9 eV a molecule (47% to 57% of the mean size). Their spread doesn't show this error, and how it's shared among the steps is unknown.", "A random 75 early fragments were searched again, about three times as hard and from another seed. In rev-vdW-DF2 that found a state over 0.1 eV lower (3% of a mean formation energy) in 6 of them, by at most 0.8 eV. The larger ones among them had had about 50 to 65 starts on PET-MAD, where later ones have 112."], "first_starts_that_became_something_else_on_PET-MAD": {"Hf(N(CH3)2)2N* + HN(CH3)2*": 3, "Hf(CH3N(CH3)N)(HN(CH3)2)(N(CH3)2)*": 1}, "formation_energy_eV": {"reaction": "Hf(solid) + 6 CH4(g) + 4 NH3(g) → Hf(HN(CH3)2)(N(CH3)2)2N* + 8.5 H2(g)", "rev-vdW-DF2": 0.49, "r²SCAN+rVV10": 0.45, "optB88-vdW": -0.15, "RPBE": 4.31, "range": "4.46 eV, 330% of their mean size (0.64 eV without RPBE)", "signs": "differ"}, "in_rev-vdW-DF2": {"bonded": "Hf to 4 Hf and 1 N; N to 1 Hf (×3)", "bonds_to_the_slab_Å": {"Hf1–N(s)": [2.19], "Hf1–Hf(s)": [3.02, 3.21, 3.23, 3.39], "N16–Hf(s)": [2.36], "N25–Hf(s)": [2.34], "N30–Hf(s)": [2.01]}, "own_bonds_Å": {"Hf1–N6": 2.41, "C2–N6": 1.48, "N6–C8": 1.48, "Hf1–N16": 2.29, "C12–N16": 1.47, "N16–C17": 1.46, "Hf1–N25": 2.31, "C21–N25": 1.47, "N25–C26": 1.46, "Hf1–N30": 1.89}, "bader_charge_e": -0.9, "bader_charges_e": {"Hf1": 1.97, "C2": 0.3, "N6": -1.02, "C8": 0.3, "C12": 0.3, "N16": -1.2, "C17": 0.31, "C21": 0.3, "N25": -1.2, "C26": 0.31, "N30": -1.41}, "work_function_eV": {"clean": 2.87, "with_it": 2.27}, "d_band_centre_of_the_bonded_atoms_when_clean_eV": 1.44, "largest_move_of_a_slab_atom_Å": 0.33, "wavenumbers_cm-1": "45 66 79 88 94 105 108 136 145 164 178 179 193 196 220 235 240 248 251 255 270 286 291 316 322 343 385 399 416 472 476 586 722 878 901 908 961 998 1025 1026 1051 1063 1068 1100 1103 1105 1109 1113 1193 1196 1198 1232 1361 1366 1387 1389 1392 1398 1404 1406 1417 1421 1422 1433 1436 1442 1447 1452 1453 1457 1463 2736 2751 2770 2792 2808 2811 2848 2869 2910 2912 2974 2975 3003 3008 3022 3024 3039 3045 3339", "poses_and_their_eV_above_it_on_the_structures_mesh": [["Hf to 4 Hf and 1 N; N to 1 Hf (×3)", 0.0], ["Hf to 4 Hf and 1 N; N to 1 Hf (×3)", 0.02], ["Hf to 4 Hf and 1 N; N to 1 Hf (×3)", 0.67]], "structure_Å": "Hf1 0.00 0.00 2.24; C2 -0.21 0.67 5.44; H3 0.51 1.49 5.38; H4 -1.18 1.02 5.06; H5 -0.30 0.36 6.50; N6 0.26 -0.44 4.59; H7 -0.43 -1.20 4.66; C8 1.56 -0.97 5.05; H9 1.87 -1.81 4.41; H10 1.52 -1.31 6.10; H11 2.32 -0.18 4.97; C12 0.69 3.11 2.86; H13 1.25 4.01 2.50; H14 0.73 3.15 3.96; H15 -0.36 3.16 2.54; N16 1.31 1.87 2.34; C17 2.67 1.79 2.88; H18 3.14 0.84 2.59; H19 3.31 2.63 2.51; H20 2.68 1.87 3.98; C21 -2.38 -2.07 2.91; H22 -2.95 -1.21 2.55; H23 -2.92 -3.02 2.66; H24 -2.35 -2.02 4.02; N25 -1.03 -2.07 2.32; C26 -0.30 -3.21 2.87; H27 0.75 -3.21 2.53; H28 -0.77 -4.18 2.57; H29 -0.31 -3.22 3.98; N30 -1.63 0.96 2.17; Hf(s) -1.91 1.13 0.19; Hf(s) 1.29 1.88 -0.02; Hf(s) -1.08 -2.06 -0.01; Hf(s) 2.11 -1.29 -0.08; N(s) 0.09 -0.08 0.05"}, "run_times": ["a search for a fragment's poses with the learned potential PET-MAD (150 atoms): 1,387 s on 16 vCPUs (AMD EPYC).", "relaxations with a learned potential, and not DFT (150 atoms): 26 s on one shared H100.", "rev-vdW-DF2 relaxation of a slab, 4 runs (120 to 150 atoms): 125 to 1,717 s each on 16 vCPUs (AMD EPYC, Intel Xeon).", "a run of the DFT code that needed more memory, 2 runs (120 to 150 atoms): 342 to 345 s each on 16 vCPUs (AMD EPYC, Intel Xeon).", "rev-vdW-DF2 single point on a slab, with a search for lower electronic states, 2 runs (120 to 150 atoms): 1,102 to 4,230 s each on 32 vCPUs (Intel Xeon).", "r²SCAN+rVV10 single point on a slab, with a search for lower electronic states, 2 runs (120 to 150 atoms): 681 to 994 s each on 16 vCPUs (AMD EPYC, Intel Xeon).", "optB88-vdW single point on a slab, with a search for lower electronic states, 2 runs (120 to 150 atoms): 323 to 544 s each on 16 vCPUs (Intel Xeon).", "RPBE single point on a slab, with a search for lower electronic states, 2 runs (120 to 150 atoms): 226 to 330 s each on 16 vCPUs (Intel Xeon).", "rev-vdW-DF2 single point on a slab, with a search for lower electronic states (120 atoms): 122 s on 16 vCPUs (AMD EPYC).", "rev-vdW-DF2 force constants of an adsorbate by finite differences in the DFT code, 5 runs (150 atoms): 1,613 to 6,011 s each on 16 vCPUs (AMD EPYC, Intel Xeon)."]}